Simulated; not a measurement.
{"title": "First ligand exchange, on hydroxylated rutile SnO₂(110), with 4.7 terminal OH and 4.7 bridging OH per nm²: SnCl₂ binds at O–H and loses Cl as HCl", "sort": "first ligand exchange", "process": "Steps of this sort occur in a precursor's half-cycle of atomic layer deposition. These molecules and this surface are one of many combinations that were calculated for comparison, and need not be a working process.", "equation": "O–H* + SnCl₂ → O–SnCl* + HCl", "notation": "A star marks what is bound to the surface.", "surface": "hydroxylated rutile SnO₂(110), with 4.7 terminal OH and 4.7 bridging OH per nm²", "molecules": ["SnCl₂, tin dichloride", "HCl, hydrogen chloride"], "series": [{"series": "on several surfaces: SnCl₂ binds at X–H and loses Cl as HCl", "what_changes": "the surface", "here": "hydroxylated rutile SnO₂(110), with 4.7 terminal OH and 4.7 bridging OH per nm²"}, {"series": "on hydroxylated rutile SnO₂(110), with 4.7 terminal OH and 4.7 bridging OH per nm²: SnL₂ binds at O–H and loses L as HL", "what_changes": "the ligand L", "here": "Cl"}, {"series": "on hydroxylated rutile SnO₂(110), with 4.7 terminal OH and 4.7 bridging OH per nm²: a precursor of Sn binds at O–H and loses Cl as HCl", "what_changes": "the rest of the precursor", "here": "SnCl₂"}], "method": {"slab": "The slab was cut from the bulk crystal, with 4 trilayers, of which the lowest 2 are held. Water was split on it, at places that were sought with the learned potential PET-MAD and ranked in r²SCAN+rVV10. Its back has the same ending, which is held too. The cell has r²SCAN+rVV10's own lattice constants. Binding on this face changes with the number of layers. On the bare slab, split water is bound about 0.1 eV (6%) more weakly than with five or six. For this record DFT relaxed all but the 90 held atoms of the slab's 180 (Sn₄₈H₂₄O₁₀₈), in a periodic cell of 11.71 by 11.71 Å at 70° (1.29 nm²) that is 30 Å high.", "dft": "Plane-wave PAW DFT in our DFT code, with a cutoff of 540 eV (around which the plane waves fade out), the Γ point alone, Gaussian smearing of 0.01 eV and a dipole correction. Each gas is one molecule in a box, at the same cutoff. Structures were converged on r²SCAN+rVV10's own forces, to 0.03 eV/Å unless a doubt says otherwise, by our optimiser, in which a learned potential only chooses the next point. Each energy is then a single point with a search for lower electronic states, magnetic ones included. The values in HSE06-D3(BJ), rev-vdW-DF2 and RPBE are such single points on r²SCAN+rVV10's structures, and not those methods' own minima or saddles. RPBE has no dispersion term, so can put a state that dispersion binds, as it does a large adsorbed molecule, far too high.", "search": "Paths were searched with the potential PET-MAD (PET-MAD-S 1.6, learned from r²SCAN without spin), with D3(BJ) added. From 28 choices of reacting atoms it relaxed 198 poses with the bonds half made, tried to climb from 32 of them to saddles, and drove the bonds from 20 other starts, and found 17 paths, repeats included. The choices were of these sorts: at an OH bonded to one Sn, with that group's own hydrogen; at an OH bonded to two Sn, with that group's own hydrogen; at an OH bonded to two Sn, with the proton of a neighbour, an OH bonded to one Sn; at an OH bonded to one Sn, with the proton of a neighbour, an OH bonded to one Sn; at an OH bonded to one Sn, with the proton of a neighbour, an OH bonded to two Sn; at an OH bonded to two Sn, with the proton of a neighbour, an OH bonded to two Sn; at an OH bonded to two Sn, with that group's own hydrogen, from a start that also touches an OH bonded to one Sn; at an OH bonded to one Sn, with that group's own hydrogen, from a start that also touches an OH bonded to two Sn; and 3 more. A second learned potential made 189 further searches for saddles and relaxed 200 poses of the adsorbed gas. 5 of the lowest paths were then tried in DFT. The record gives one that runs downhill from the gas if there is one, and otherwise the lowest, preferring those without side reactions. Each saddle has a negative curvature in DFT, and was followed down on both sides. A lower path, or another reaction altogether, may exist. Any barrier between the gas and the path's start wasn't searched for in DFT.", "zero_point_terms": "They are harmonic, from the vibrations of 14 atoms at and around the reacting bonds, with all the others held. Each is for r²SCAN+rVV10's own states, and needn't suit a method whose value is between others.", "warnings": "The optimiser's points go through the program's interface for dynamics, which can warn of a trajectory's energy whenever the search jumps to an unrelated structure. A real change of electronic state at a given structure shows against its single point, and is then listed as a doubt."}, "known_errors": ["This sort of step missed our check against measurements. Against 4 measured apparent activation energies, of silanes with silica's OH and of water with Al–CH₃, with zero-point terms added, r²SCAN+rVV10 was off by 0.27 eV on average (31% of their mean size), and too low in 2. On the same structures the error was 0.26 eV (30%) in HSE06-D3(BJ), 0.28 eV (33%) in rev-vdW-DF2, 0.48 eV (56%) in RPBE. Of 5 differences over 0.3 eV between those cases, r²SCAN+rVV10 had the right sign in 3, and was off by 0.45 eV (55%) on average. One reference was measured in supercritical CO₂, and one is our slope through two measured rates. No barrier of a metal precursor, or on a nitride, was checked. As a rough test of energies, one molecule's ligand exchanges in r²SCAN+rVV10 released this share of a whole cycle's measured heat, which includes the film's condensation: 72% for Al₂O₃.", "In 97 random steps of this kind, searched with one potential, a second search with twice the tries found a path more than 0.1 eV lower, or one with no barrier, in 16, where barriers averaged 0.9 eV. Three slower ones hadn't ended, and neither search can find a mechanism that wasn't among its routes.", "On our structures, mostly of non-metals, VASP's single points repeated 133 of r²SCAN+rVV10's barriers to 0.008 eV on average (1% of their mean size), and 159 reaction energies to 0.012 eV (1%). A finer k-mesh moved such values by under 0.01 eV on average (under 1%), and by 0.17 eV at most.", "Energies are electronic ones, extrapolated to no smearing, with no zero-point, thermal or entropy terms and no spin–orbit coupling. They hold for this slab and coverage, and the slab's size wasn't varied for this case."], "doubts": ["Some of these results are doubtful; see the notes after them."], "reacting_bonds": {"site_and_mechanism": "at an OH bonded to one Sn, with that group's own hydrogen, from a start that also touches an OH bonded to one Sn", "bonds_to_form": ["H180–Cl182", "Sn181–O171"], "bonds_to_break": ["O171–H180"], "pairs_that_the_search_drew_together": ["Sn181–O169"], "bonds_free_to_break_or_stay": ["Sn181–Cl182"]}, "outcome": "One saddle was found on the path. The path's largest rise is from the adsorbed complex to the products apart.", "values": [{"quantity": "barrier", "definition": "The energy of the saddle less that of the adsorbed complex. The path itself starts 0.13 eV above the latter, and no barrier between those two was calculated.", "eV": {"r²SCAN+rVV10": 0.92, "HSE06-D3(BJ)": 0.98, "rev-vdW-DF2": 0.95, "RPBE": 0.97}, "agreement": "The slab's 3 methods with dispersion span 0.06 eV, or 7% of r²SCAN+rVV10's value.", "zero_point_term_to_add_eV": {"r²SCAN+rVV10": -0.12}}, {"quantity": "saddle's energy from the gas", "definition": "The energy of the saddle less that of the reactants apart. It's negative where the saddle lies below the gas's level.", "eV": {"r²SCAN+rVV10": -0.5, "HSE06-D3(BJ)": -0.52, "rev-vdW-DF2": -0.28, "RPBE": 0.59}, "agreement": "The slab's 3 methods with dispersion agree on the sign, and span 0.24 eV, or 48% of r²SCAN+rVV10's value. RPBE, without dispersion, has the opposite sign to r²SCAN+rVV10.", "zero_point_term_to_add_eV": {"r²SCAN+rVV10": -0.1}}, {"quantity": "reverse barrier", "definition": "The energy of the saddle less that of the path's end.", "eV": {"r²SCAN+rVV10": 0.13, "HSE06-D3(BJ)": 0.18, "rev-vdW-DF2": 0.16, "RPBE": 0.21}, "agreement": "The slab's 3 methods with dispersion span 0.05 eV, or 38% of r²SCAN+rVV10's value.", "zero_point_term_to_add_eV": {"r²SCAN+rVV10": -0.03}}, {"quantity": "largest rise", "definition": "Each method's own largest rise from one state to a later one, between the reactants and the products, among the states that it calculated. In r²SCAN+rVV10 it's from the adsorbed complex to the products apart.", "eV": {"r²SCAN+rVV10": 1.33, "HSE06-D3(BJ)": 1.34, "rev-vdW-DF2": 1.29, "RPBE": 0.97}, "agreement": "The slab's 3 methods with dispersion span 0.05 eV, or 4% of r²SCAN+rVV10's value.", "zero_point_term_to_add_eV": {"r²SCAN+rVV10": -0.15}}, {"quantity": "adsorption energy", "definition": "The energy of the adsorbed complex less that of the reactants apart. It's negative where the gas binds. The value includes a change of the surface's own, in which O161–H167 and O174–H175 parted. Only places near the reacting sites were searched.", "eV": {"r²SCAN+rVV10": -1.42, "HSE06-D3(BJ)": -1.5, "rev-vdW-DF2": -1.23, "RPBE": -0.38}, "agreement": "The slab's 3 methods with dispersion agree on the sign, and span 0.27 eV, or 19% of r²SCAN+rVV10's value. RPBE, without dispersion, has the same sign as r²SCAN+rVV10.", "zero_point_term_to_add_eV": {"r²SCAN+rVV10": 0.03}}, {"quantity": "reaction energy", "definition": "The energy of the products apart less that of the reactants apart. It's negative where the step releases energy. The surface after was relaxed from this path's end, and may not be in its lowest form.", "eV": {"r²SCAN+rVV10": -0.1, "HSE06-D3(BJ)": -0.16, "rev-vdW-DF2": 0.05, "RPBE": 0.57}, "agreement": "The slab's 3 methods with dispersion disagree on the sign, and span 0.21 eV. RPBE, without dispersion, has the opposite sign to r²SCAN+rVV10.", "zero_point_term_to_add_eV": {"r²SCAN+rVV10": -0.12}}, {"quantity": "reaction energy to the lowest product found", "definition": "The same equation's energy, to the lowest product of a separate search over sites and conformers, which a learned potential proposed and DFT relaxed. No path to that product was calculated. This case's series take this value. Its route or site, before it relaxed: at an OH bonded to one Sn, with the proton of a neighbour, an OH bonded to two Sn. In it O161 is bonded to Sn147, Sn150 and Sn181; O174 is bonded to H175, Sn144 and Sn181; Sn181 is bonded to O161, O174 and Cl182.", "eV": {"r²SCAN+rVV10": -0.55, "HSE06-D3(BJ)": -0.57, "rev-vdW-DF2": -0.38, "RPBE": 0.17}, "agreement": "The slab's 3 methods with dispersion agree on the sign, and span 0.19 eV, or 35% of r²SCAN+rVV10's value. RPBE, without dispersion, has the opposite sign to r²SCAN+rVV10."}, {"quantity": "reaction energy before anything leaves", "definition": "The energy of the path's end less that of the reactants apart.", "eV": {"r²SCAN+rVV10": -0.63, "HSE06-D3(BJ)": -0.7, "rev-vdW-DF2": -0.44, "RPBE": 0.38}, "agreement": "The slab's 3 methods with dispersion agree on the sign, and span 0.26 eV, or 41% of r²SCAN+rVV10's value. RPBE, without dispersion, has the opposite sign to r²SCAN+rVV10.", "zero_point_term_to_add_eV": {"r²SCAN+rVV10": -0.06}}, {"quantity": "desorption energy of what leaves", "definition": "The energy of the products apart less that of the path's end. It includes the surface's relaxation afterwards, and no barrier to it was searched for.", "eV": {"r²SCAN+rVV10": 0.54, "HSE06-D3(BJ)": 0.54, "rev-vdW-DF2": 0.49, "RPBE": 0.19}, "agreement": "The slab's 3 methods with dispersion agree on the sign, and span 0.05 eV, or 9% of r²SCAN+rVV10's value. RPBE, without dispersion, has the same sign as r²SCAN+rVV10.", "zero_point_term_to_add_eV": {"r²SCAN+rVV10": -0.05}}], "rate_constants": {"about": "log₁₀ of rates in s⁻¹ over one saddle at one site, by harmonic transition-state theory. Each takes its method's energies, and r²SCAN+rVV10's quantum vibrations of the atoms that the zero-point terms cover, with those under 50 cm⁻¹ raised to that. The spread is that of the methods with dispersion. It isn't the whole error, since tunnelling, other paths, anharmonic motion and the other atoms' entropy are left out. None is given where a barrier is too low for the theory, or from a molecule that the method binds by under 3kT. They haven't been checked against measurements, and aren't rates of growth or etching.", "tables": [{"of": "From the gas over the saddle. It's for a free site and an ideal gas at 1 Torr, and holds while adsorbed molecules mostly desorb again. None is given where they would mostly fill the site. The products lie above this saddle, so the whole step can be far slower.", "rates": [{"celsius": 300, "log10_per_second": {"r²SCAN+rVV10": null, "HSE06-D3(BJ)": null, "rev-vdW-DF2": 3.3, "RPBE": -4.3}}, {"celsius": 400, "log10_per_second": {"r²SCAN+rVV10": null, "HSE06-D3(BJ)": null, "rev-vdW-DF2": 3.0, "RPBE": -3.6}}]}, {"of": "From the adsorbed complex over the saddle. The molecule can desorb instead, so this doesn't rank gases by how readily they react. The products lie above this saddle, so the whole step can be far slower.", "rates": [{"celsius": 100, "log10_per_second": {"r²SCAN+rVV10": 1.7, "HSE06-D3(BJ)": 0.9, "rev-vdW-DF2": 1.4, "RPBE": 1.1}, "spread_in_decades": 0.8}, {"celsius": 200, "log10_per_second": {"r²SCAN+rVV10": 4.1, "HSE06-D3(BJ)": 3.4, "rev-vdW-DF2": 3.8, "RPBE": 3.5}, "spread_in_decades": 0.7}, {"celsius": 300, "log10_per_second": {"r²SCAN+rVV10": 5.6, "HSE06-D3(BJ)": 5.0, "rev-vdW-DF2": 5.3, "RPBE": 5.1}, "spread_in_decades": 0.6}, {"celsius": 400, "log10_per_second": {"r²SCAN+rVV10": 6.6, "HSE06-D3(BJ)": 6.2, "rev-vdW-DF2": 6.4, "RPBE": 6.2}, "spread_in_decades": 0.4}]}, {"of": "Backwards from the path's end over the saddle. The molecule can desorb instead, so this doesn't rank gases by how readily they react.", "rates": [{"celsius": 100, "log10_per_second": {"r²SCAN+rVV10": 11.0, "HSE06-D3(BJ)": 10.3, "rev-vdW-DF2": 10.7, "RPBE": 10.0}, "spread_in_decades": 0.7}, {"celsius": 200, "log10_per_second": {"r²SCAN+rVV10": 11.3, "HSE06-D3(BJ)": 10.8, "rev-vdW-DF2": 11.1, "RPBE": 10.5}, "spread_in_decades": 0.5}, {"celsius": 300, "log10_per_second": {"r²SCAN+rVV10": 11.5, "HSE06-D3(BJ)": 11.1, "rev-vdW-DF2": 11.3, "RPBE": null}, "spread_in_decades": 0.4}, {"celsius": 400, "log10_per_second": {"r²SCAN+rVV10": 11.6, "HSE06-D3(BJ)": 11.3, "rev-vdW-DF2": 11.5, "RPBE": null}, "spread_in_decades": 0.3}]}]}, "states": {"about": "All of these are r²SCAN+rVV10's, unless a key names another method. An atom's number is its place in the cell, and a bonded neighbour is any atom within about 1.3 times the sum of the covalent radii, which at a saddle can be a mere contact. Energies count from the surface before the step, with any arriving gas far away. An imaginary wavenumber is from DFT's curvature along a direction that the optimiser's model gave, so its size is a lower limit. Stiff vibrations are the harmonic ones above 1300 cm⁻¹, of the atoms around the reacting bonds alone. A slab's gap and edges are those of the whole thin slab at its k-points, surface states and underside included, so they aren't the material's own. Where a molecule has no bound empty level, its LUMO is a state of its box. The dipole is the whole cell's, and is positive where its positive end is on top.", "in_order": [{"state": "the surface before the step", "is": "a minimum", "lengths_Å": {"O171–H180": 0.97}, "stiff_vibrations_per_cm": [3003, 3733, 3736, 3739], "bonded_neighbours_Å": {"O169": "H176 0.97, Sn139 2.02", "O171": "H180 0.97, Sn140 2.02", "H180": "O171 0.97"}, "bader_charges_e": {"O169": -1.24, "O171": -1.24, "H180": 0.59}, "gap_eV": {"r²SCAN+rVV10": 2.29, "HSE06-D3(BJ)": 3.39}, "band_edges_from_the_vacuum_eV": {"r²SCAN+rVV10": {"highest_filled": -7.49, "lowest_empty": -5.2}, "HSE06-D3(BJ)": {"highest_filled": -8.39, "lowest_empty": -4.99}}, "dipole_e_Å": 0.0}, {"state": "the arriving gas", "is": "a molecule of SnCl₂", "lengths_Å": {"Sn181–Cl182": 2.37}, "bonded_neighbours_Å": {"Sn181": "Cl182 2.37, Cl183 2.37", "Cl182": "Sn181 2.37"}, "bader_charges_e": {"Sn181": 1.21, "Cl182": -0.6}, "homo_lumo_gap_eV": {"r²SCAN+rVV10": 3.53, "HSE06-D3(BJ)": 4.16}}, {"state": "the adsorbed complex", "is": "a minimum off the path, the lowest that was found with the gas whole, which may lie at another site", "energy_eV": -1.42, "lengths_Å": {"Sn181–Cl182": 2.63, "Sn181–O174": 2.19, "Sn181–O161": 2.36}, "stiff_vibrations_per_cm": [1360, 3173, 3526, 3567, 3683], "bonded_neighbours_Å": {"O161": "Sn147 2.03, Sn150 2.04, Sn181 2.36", "O174": "H167 0.98, Sn144 2.04, Sn181 2.19", "Sn181": "O174 2.19, O161 2.36, Cl183 2.57, Cl182 2.63", "Cl182": "Sn181 2.63"}, "bader_charges_e": {"O161": -1.29, "O174": -1.27, "Sn181": 1.4, "Cl182": -0.69, "sum over the atoms from the gas": 0.04}, "gap_eV": {"r²SCAN+rVV10": 0.83, "HSE06-D3(BJ)": 1.27}, "dipole_e_Å": -0.47, "other_bonds_since_the_reactants": "O161–Sn181, H167–O174, O172–H175 and O174–Sn181 formed, and O161–H167 and O174–H175 parted"}, {"state": "the path's start", "is": "a minimum", "energy_eV": -1.3, "lengths_Å": {"H180–Cl182": 2.62, "Sn181–O171": 2.18, "O171–H180": 0.98, "Sn181–O169": 2.87, "Sn181–Cl182": 2.44}}, {"state": "the saddle", "is": "a saddle", "energy_eV": -0.5, "lengths_Å": {"H180–Cl182": 1.37, "Sn181–O171": 2.08, "O171–H180": 1.55, "Sn181–O169": 2.28, "Sn181–Cl182": 3.07}, "angles_deg": {"O171–H180–Cl182": 151, "Sn181–Cl182–H180": 56, "H180–O171–Sn181": 89, "Cl182–Sn181–O171": 63}, "imaginary_wavenumber_per_cm": 99, "stiff_vibrations_per_cm": [1816, 2819, 3718, 3725], "bonded_neighbours_Å": {"O169": "H176 0.97, Sn139 2.08, Sn181 2.28", "O171": "Sn140 2.00, Sn181 2.08", "H180": "Cl182 1.37", "Sn181": "O171 2.08, O169 2.28, Cl183 2.49", "Cl182": "H180 1.37"}, "bader_charges_e": {"O169": -1.24, "O171": -1.28, "H180": 0.44, "Sn181": 1.36, "Cl182": -0.49}, "gap_eV": {"r²SCAN+rVV10": 1.16, "HSE06-D3(BJ)": 1.7}, "dipole_e_Å": -0.38}, {"state": "the path's end", "is": "a minimum", "energy_eV": -0.63, "lengths_Å": {"H180–Cl182": 1.35, "Sn181–O171": 2.02, "O171–H180": 2.8, "Sn181–O169": 2.34, "Sn181–Cl182": 3.24}, "stiff_vibrations_per_cm": [1997, 3221, 3620, 3731], "bonded_neighbours_Å": {"O169": "H176 0.97, Sn139 2.07, Sn181 2.34", "O171": "Sn140 1.97, Sn181 2.02", "H180": "Cl182 1.35", "Sn181": "O171 2.02, O169 2.34, Cl183 2.49", "Cl182": "H180 1.35"}, "bader_charges_e": {"O169": -1.24, "O171": -1.29, "H180": 0.44, "Sn181": 1.36, "Cl182": -0.49}, "gap_eV": {"r²SCAN+rVV10": 1.01, "HSE06-D3(BJ)": 1.54}, "dipole_e_Å": -0.42}, {"state": "the surface after the step", "is": "a minimum", "lengths_Å": {"Sn181–O171": 2.01, "Sn181–O169": 2.26}, "stiff_vibrations_per_cm": [2789, 3696, 3717], "bonded_neighbours_Å": {"O169": "H176 0.97, Sn139 2.09, Sn181 2.26", "O171": "Sn140 1.98, Sn181 2.01", "Sn181": "O171 2.01, O169 2.26, Cl183 2.49"}, "bader_charges_e": {"O169": -1.24, "O171": -1.28, "Sn181": 1.34}, "gap_eV": {"r²SCAN+rVV10": 1.26, "HSE06-D3(BJ)": 1.81}, "band_edges_from_the_vacuum_eV": {"r²SCAN+rVV10": {"highest_filled": -6.63, "lowest_empty": -5.37}, "HSE06-D3(BJ)": {"highest_filled": -7.0, "lowest_empty": -5.19}}, "dipole_e_Å": -0.14}, {"state": "the leaving gas", "is": "a molecule of HCl", "lengths_Å": {"H180–Cl182": 1.28}, "stiff_vibrations_per_cm": [2970], "bonded_neighbours_Å": {"H180": "Cl182 1.28", "Cl182": "H180 1.28"}, "bader_charges_e": {"H180": 0.29, "Cl182": -0.29}, "homo_lumo_gap_eV": {"r²SCAN+rVV10": 7.77, "HSE06-D3(BJ)": 8.29}}]}, "structures": {"about": "Positions in Å of the reacting groups and the atoms that hold them, with the vacuum along +z. The slab is periodic in its plane, so two bonded atoms may be printed a cell apart. The minima and saddles are r²SCAN+rVV10's.", "the path's start": "Sn139 7.14 0.95 18.54; Sn140 4.52 -0.88 18.51; O169 7.13 1.02 20.55; O171 4.31 -0.82 20.54; H176 7.80 0.41 20.86; H180 3.48 -1.29 20.80; Sn181 5.33 -0.26 22.39; Cl182 3.28 -1.12 23.41; Cl183 4.37 2.07 22.22", "the saddle": "Sn139 7.14 0.94 18.48; Sn140 4.50 -0.86 18.57; O169 7.21 0.86 20.55; O171 4.31 -0.45 20.52; H176 8.02 0.37 20.73; H180 3.31 -0.90 21.62; Sn181 5.72 -0.09 22.00; Cl182 2.90 -0.91 22.93; Cl183 4.94 2.25 22.35", "the path's end": "Sn139 7.14 0.94 18.49; Sn140 4.50 -0.85 18.53; O169 7.13 0.87 20.56; O171 4.23 -0.34 20.42; H176 7.94 0.38 20.78; H180 2.37 -1.92 21.78; Sn181 5.53 -0.14 21.95; Cl182 2.84 -1.59 23.01; Cl183 4.81 2.21 22.38"}, "notes_on_the_results": {"doubts": ["By the adsorbed complex, O161–H167 and O174–H175 parted too. The equation doesn't show that, and the energies include it.", "Another proposed path, which might be lower, came to nothing in DFT. The path has a hump, at which no saddle was found."]}, "run_times": ["search for the step's paths with the learned potential PET-MAD and D3(BJ) (183 atoms): 6,555 s on 16 vCPUs (Intel Xeon).", "first guesses at the step's saddles with the learned potential PET-MAD and D3(BJ) (183 atoms): 429 s on 16 vCPUs (Intel Xeon).", "searches for saddles and their ends with a learned potential, and not DFT, 3 runs (183 atoms): 33 to 295 s each on one shared H100.", "turning groups about their bonds, with no energies: 3 s on 4 vCPUs (Intel Xeon).", "relaxations with a learned potential, and not DFT, 2 runs (181 to 183 atoms): 23 s each on one shared H100.", "checks of the proposed structures with the learned potential PET-MAD and D3(BJ), 2 runs (183 atoms): 65 to 400 s each on 8 vCPUs (AMD EPYC, Intel Xeon).", "r²SCAN+rVV10 relaxation in our DFT code, with the learned potential PET-MAD choosing the steps, 11 runs (180 to 183 atoms): 49 to 170 s each on 16 vCPUs (AMD EPYC, Intel Xeon).", "r²SCAN+rVV10 single point in our DFT code, with a search for lower electronic states, 14 runs (180 to 183 atoms): 80 to 282 s each on 16 vCPUs (AMD EPYC, Intel Xeon).", "r²SCAN+rVV10 relaxation of a molecule in our DFT code, with the learned potential PET-MAD choosing the steps, 2 runs (2 to 3 atoms): 17 to 18 s each on 8 vCPUs (AMD EPYC, Intel Xeon).", "r²SCAN+rVV10 single point of a molecule in our DFT code, with a search for lower electronic states, 2 runs (2 to 3 atoms): 15 to 24 s each on 8 vCPUs (AMD EPYC, AMD EPYC 9755).", "r²SCAN+rVV10 search for saddles and their ends in our DFT code, with the learned potential PET-MAD choosing the steps (183 atoms): 5,711 s on 16 vCPUs (AMD EPYC).", "search for the lowest product with the learned potential PET-MAD and D3(BJ) (183 atoms): 1,012 s on 16 vCPUs (AMD EPYC).", "relaxations with the learned potential PET-MAD and D3(BJ) (181 atoms): 180 s on 16 vCPUs (AMD EPYC).", "rev-vdW-DF2 single point in our DFT code, with a search for lower electronic states, 2 runs (180 to 181 atoms): 75 to 222 s each on 16 vCPUs (AMD EPYC, Intel Xeon).", "RPBE single point in our DFT code, with a search for lower electronic states, 2 runs (180 to 181 atoms): 48 to 93 s each on 16 vCPUs (AMD EPYC, Intel Xeon Platinum 8488C).", "HSE06-D3(BJ) single point in our DFT code, with a search for lower electronic states (181 atoms): 20 s on one H100.", "ωB97M-V single point in our DFT code, with a search for lower electronic states (181 atoms): 37 s on one H100.", "rev-vdW-DF2 single point of a molecule in our DFT code, with a search for lower electronic states, 2 runs (2 to 3 atoms): 13 to 36 s each on 8 vCPUs (AMD EPYC, Intel Xeon).", "RPBE single point of a molecule in our DFT code, with a search for lower electronic states, 2 runs (2 to 3 atoms): 6 to 9 s each on 8 vCPUs (AMD EPYC, Intel Xeon).", "HSE06-D3(BJ) single point of a molecule in our DFT code, with a search for lower electronic states, 2 runs (2 to 3 atoms): 10 to 47 s each on 8 vCPUs (AMD EPYC, Intel Xeon).", "HSE06-D3(BJ) single point in our DFT code, with a search for lower electronic states (180 atoms): 826 s on 16 vCPUs (Intel Xeon).", "rev-vdW-DF2 single points on 4 structures in our DFT code, with a search for lower electronic states (183 atoms): 300 s on 16 vCPUs (AMD EPYC).", "RPBE single points on 4 structures in our DFT code, with a search for lower electronic states (183 atoms): 346 s on 16 vCPUs (Intel Xeon).", "HSE06-D3(BJ) single points on 4 structures in our DFT code, with a search for lower electronic states (183 atoms): 76 s on one H100.", "r²SCAN+rVV10 force constants by finite differences in our DFT code, 5 runs (180 to 183 atoms): 703 to 1,536 s each on 16 vCPUs (AMD EPYC, Intel Xeon).", "r²SCAN+rVV10 force constants by finite differences in our DFT code, 2 runs (2 to 3 atoms): 70 to 110 s each on 8 vCPUs (Intel Xeon)."]}